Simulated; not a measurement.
{"formula": "CaHf2Rh3", "space_group": "P4/mmm", "property": "surface energy and work function", "of": {"face": "(1 0 1)", "termination": "half a plane of CaRh, with Rh at 0.92 Å beneath it as cut"}, "method": {"name": "r²SCAN on a slab", "program": "dft", "known_error": "In our r²SCAN tests, work functions were 0.2 eV too low on average and up to 0.7 (37 faces of 16 crystals), and five elements' mean surface energies within 21% of measurement; compounds' are untested."}, "notes": ["The surface stress is rough: in our test on one face of a metal, it went from 0.8 to 1.9 N/m with the mesh and the thickness.", "The cut leaves half of one plane on each side, and a face that ends in a whole plane can have very different values.", "The cut breaks 22.5 Hf–Rh (2.69 to 2.85 Å), 14.1 Rh–Rh (3.10 to 3.24 Å), 11.2 Ca–Rh (3.14 Å), 5.6 Ca–Ca (3.24 Å) and 5.6 Hf–Hf (3.24 Å) bonds per nm², for the two new faces together.", "The slab is bare and stoichiometric. A learned potential (PET-OMat) chose its cut and starting positions, from which r²SCAN relaxed it. A reconstruction may have been missed, and no other thickness was tried.", "The values leave out spin–orbit coupling."], "structure": {"cell": {"a": 3.243, "c": 10.481}, "sites": [["Ca", "1a", 0, 0, 0], ["Hf", "2g", 0, 0, 0.3387], ["Rh", "1d", 0.5, 0.5, 0.5], ["Rh", "2h", 0.5, 0.5, 0.2042]], "relaxed_in": "r²SCAN", "starting_structure": "a calculated one from the Open Quantum Materials Database", "slab": {"atoms": 60, "thickness_A": 15.5, "surface_cell": {"a": 6.49, "b": 10.97, "gamma": 90.0}}}, "values": {"surface_energy_J_per_m2": 1.87, "work_function_eV": 3.27, "tensile_surface_stress_averaged_over_directions_N_per_m": 1.0, "outer_atoms_move_out_from_slab_middle_A": {"Ca": -0.07, "Rh": -0.39}}, "ground_state": {"method": "r²SCAN", "program": "dft", "energy_above_hull_meV_per_atom": 0, "magnetic_order": "none"}, "notes_on_the_results": {"notes": ["Another cut of this face gives 1.95 J/m²."]}, "run_times": {"this_property": ["The learned potential PET-OMat, first guess at the structure, which DFT may not use (6 atoms): 6 s on 4 vCPUs (AMD EPYC).", "The learned potential PET-OMat, screening and relaxations of candidate slabs, 3 runs (at most 112 atoms): from 48 s (1 face) to 3.0 min (14 faces) on 16 vCPUs, summing to 4.8 min.", "r²SCAN relaxation in a fixed cell, 6 runs (cell with vacuum): from 13 s (12 atoms, 64 k-points, 4 steps) to 5.8 min (60 atoms, 24 k-points, 5 steps) on 16 vCPUs (Intel Xeon), summing to 20 min.", "r²SCAN single point, 3 runs: from 74 s (12 atoms, 144 k-points, cell with vacuum) to 95 s (6 atoms, 1,785 k-points) on 4 vCPUs (Intel Xeon), summing to 4.1 min.", "r²SCAN single point, 8 runs: from 23 s (12 atoms, 1,008 k-points) to 5.0 min (60 atoms, 45 k-points, cell with vacuum) on 16 vCPUs, summing to 17 min.", "Together these used 11 vCPU-hours.", "These runs were for 6 cuts of its faces together."]}}